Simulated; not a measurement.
{"formula": "LaAgZnAl", "space_group": "F-43m", "property": "plasma frequency and Fermi velocity", "method": {"name": "r²SCAN", "program": "The DFT code and BoltzTraP2 26.3.1", "known_error": "In our tests on 28 metals, its plasma frequencies missed the measured ones by 13% in the median and were mostly too high, most of all in the magnets Fe and FeSn, at 1.7 and 2.6 times the measured."}, "notes": ["BoltzTraP2 interpolated the bands from 220 irreducible k-points. The sums over the Fermi surface are at 300 K, without spin–orbit coupling. The plasma frequency is Drude's, unscreened. All electrons are taken to have one mean free path λ, which isn't calculated. Correlations that make electrons heavier are left out."], "structure": {"cell": {"a": 6.976}, "sites": [["La", "4a", 0, 0, 0], ["Ag", "4c", 0.25, 0.25, 0.25], ["Zn", "4d", 0.75, 0.75, 0.75], ["Al", "4b", 0.5, 0.5, 0.5]], "relaxed_in": "r²SCAN", "starting_structure": "a calculated one from the Alexandria database"}, "values": {"plasma_frequency_eV": 5.46, "rms_fermi_velocity_1e5_m_per_s": 8.35, "resistivity_times_mean_free_path_1e-16_ohm_m2": 13.8}, "ground_state": {"method": "r²SCAN", "program": "dft", "energy_above_hull_meV_per_atom": 124, "magnetic_order": "none"}, "notes_on_the_results": {"notes": ["On their own k-mesh, these sums have 0.35 states per eV and atom at the Fermi level."]}, "run_times": {"this_property": ["r²SCAN single point with band energies, 5 runs (4 atoms, 8×8×8 k-mesh): from 8 s (bands at 45 k-points) to 40 s (bands at 320 k-points) on 4 vCPUs (Intel Xeon), summing to 1.8 min.", "BoltzTraP2, band interpolation and Boltzmann transport, 3 runs (4 atoms): from 6 s (1 band, 45 irreducible k-points) to 8 s (3 bands, 84 irreducible k-points) on 4 vCPUs (AMD EPYC), summing to 21 s.", "Together these used 8.5 vCPU-minutes."]}}